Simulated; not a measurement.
{"formula": "KGeON", "space_group": "Pca2_1", "property": "dielectric response", "method": {"name": "r²SCAN perturbation theory, at 0 K", "program": "dft", "known_error": "In our tests against measurements, in r²SCAN, electronic permittivities of main-group and closed-shell compounds were typically 4% too high (65 crystals), and static ones under 20 were 4% off (85, mostly measured at room temperature)."}, "notes": ["The indices and the reflectance, at normal incidence, hold well below the gap and above the vibrations, and the polarisability is by Clausius and Mossotti's relation. A single permittivity is a mean over directions, and the single index and the reflectance follow from the mean electronic permittivity. The principal indices are listed lowest first, and the birefringence is their spread.", "Tensors have x along a and y in the plane of a and b, and a Born tensor is that of the atom at its site's listed position, with a row for each direction of the field.", "The listed frequencies are harmonic, at Γ and transverse, with each degenerate set given once. Stability away from Γ wasn't calculated.", "The static permittivity is for a cell that keeps its shape, so it leaves out any part from a piezoelectric strain.", "The remaining notes are on the crystal's structure and ground state.", "The gap in r²SCAN is typically 20 to 30% too narrow, by our tests."], "structure": {"cell": {"a": 5.744, "b": 8.073, "c": 5.23}, "sites": [["K", "4a", 0.0461, 0.1372, 0], ["Ge", "4a", 0.091, 0.5949, 0.0302], ["O", "4a", 0.0295, 0.8044, 0.9964], ["N", "4a", 0.127, 0.5413, 0.3748]], "relaxed_in": "r²SCAN", "starting_structure": "a calculated one from the Materials Project"}, "values": {"static_permittivity": 7.8, "electronic_permittivity": 3.36, "ionic_permittivity": 4.44, "refractive_index": 1.83, "principal_refractive_indices": [1.759, 1.853, 1.885], "birefringence": 0.127, "reflectance_below_the_gap": 0.086, "electronic_polarisability_Å3_per_formula_unit": 6.37, "static_permittivity_tensor": [[9.78, 0, 0], [0, 6.33, 0], [0, 0, 7.29]], "electronic_permittivity_tensor": [[3.43, 0, 0], [0, 3.09, 0], [0, 0, 3.55]], "born_charges_e": [{"site": "K", "mean": 1.2, "tensor": [[1.1, -0.05, 0.01], [-0.04, 1.36, -0.01], [0.01, -0.03, 1.14]]}, {"site": "Ge", "mean": 3.01, "tensor": [[3.25, 0.23, 0.08], [-0.05, 2.42, 0.03], [0.02, 0.2, 3.37]]}, {"site": "O", "mean": -1.84, "tensor": [[-1.58, 0.22, -0.02], [0.21, -2.31, 0.07], [-0.01, 0.06, -1.62]]}, {"site": "N", "mean": -2.37, "tensor": [[-2.77, -0.59, -0.08], [-0.35, -1.46, 0.28], [-0.18, 0.28, -2.89]]}], "infrared_active_frequencies_cm-1": [74, 107, 117, 117, 120, 137, 154, 168, 171, 179, 182, 214, 221, 235, 247, 248, 281, 286, 287, 335, 338, 367, 397, 400, 685, 725, 731, 735, 754, 762, 797, 813, 846], "permittivity_that_each_adds": [0.27, 0.0, 0.05, 0.07, 0.74, 0.16, 0.0, 0.02, 0.02, 0.02, 0.53, 0.03, 0.0, 0.37, 0.0, 0.0, 0.01, 0.42, 0.0, 0.37, 0.32, 0.02, 0.06, 0.0, 0.35, 0.31, 0.22, 0.01, 0.01, 0.03, 0.0, 0.0, 0.02], "other_optical_frequencies_cm-1": [101, 110, 150, 192, 201, 234, 287, 317, 384, 734, 763, 839], "highest_polar_longitudinal_frequency_cm-1": 864}, "ground_state": {"method": "r²SCAN", "program": "dft", "energy_above_hull_meV_per_atom": 0, "magnetic_order": "none"}, "notes_on_the_results": {"notes": ["Of the 4.44 that the ions add to the mean permittivity, 0.74 comes from the vibration at 120 cm⁻¹ (kinetic energy 49% K, 24% O and 18% Ge), 0.53 from that at 182 cm⁻¹ (75% K and 13% Ge) and 0.42 from that at 286 cm⁻¹ (74% O and 20% Ge). The lowest vibration that adds 0.1 or more is at 74 cm⁻¹ (64% K, 20% Ge and 11% N), and adds 0.27. The polar vibrations' mean frequency, weighted by what each adds and taken over inverse squares, is 168 cm⁻¹.", "The lowest optical vibration's kinetic energy is 64% K, 20% Ge and 11% N, and the highest one's 94% N."]}, "run_times": {"this_property": ["r²SCAN DFPT Γ-point phonons, permittivity and Born charges with their ground state (16 atoms, 36 k-points, further k-points of its own for the field's response): 3.5 min on 4 vCPUs (Intel Xeon Platinum 8375C)."]}}